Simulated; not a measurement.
{"formula": "Ba4Ge3S9Cl2", "space_group": "P6_3", "property": "the gap in a hybrid whose share of exact exchange follows the crystal's screening", "method": {"name": "a dielectric-dependent hybrid, starting from the crystal as relaxed in r²SCAN+rVV10", "program": "dft", "run_in": "DD-r²SCANH with spin–orbit coupling", "in_general": "DD-r²SCANH is r²SCAN with a share 1/ε∞ of exact exchange at every range. Elements beyond Ni bring spin–orbit coupling, except beside some lanthanides. Zero-point motion, narrowing wide gaps by up to 1 eV, is omitted. Allowing for both, over 39 solids (Riemelmoser et al., 2026, Nat. Commun. 17, 8323) its mean error was 0.1 eV for gaps under 4.5 eV and 0.4 above. HSE06 rivals it only below 2 eV. The DFT code gives the permittivity and the levels, and our own scripts find the band edges among them.", "caveats": ["This hybrid has no fitted number, but its authors chose r²SCAN as its base by agreement with measured band gaps, and this crystal may have been among those compared."]}, "values": {"band_gap_by_DD-r²SCANH_in_eV": 4.58, "excess_of_the_least_direct_gap_over_the_band_gap_by_DD-r²SCANH_in_eV": 0.04, "electronic_permittivity_by_r²SCAN": 4.34}, "structure": {"cell": {"a": 9.787, "c": 12.058}, "sites": [["Ba", "2b", "1/3", "2/3", 0], ["Ba", "6c", 0.076, 0.3294, 0.6836], ["Ge", "6c", 0.1154, 0.4459, 0.3524], ["S", "6c", 0.0707, 0.7535, 0.9393], ["S", "6c", 0.0863, 0.4241, 0.1738], ["S", "6c", 0.1147, 0.6635, 0.4164], ["Cl", "2a", 0, 0, 0.2196], ["Cl", "2b", "1/3", "2/3", 0.7411]], "relaxed_in": "r²SCAN+rVV10", "starting_structure": "a measured one from the Crystallography Open Database"}, "notes_on_the_results": {"notes": ["The DFT code calculated the crystal as relaxed in r²SCAN+rVV10, with no atom moved, in the dielectric-dependent hybrid DD-r²SCANH, which here is r²SCAN with 23.0% exact exchange at every range.", "That share is the inverse of the electronic permittivity, which by perturbation theory in r²SCAN is 4.34, the mean of the principal values 4.34, 4.34 and 4.34.", "Band gap in DD-r²SCANH, with spin–orbit coupling: 4.58 eV, indirect, from a point near k = (0.33, 0.21, 0) to Γ. The least direct gap is 4.62 eV, at Γ. Without the coupling the band gap is 4.60 eV. Here k is in the reciprocal axes of the conventional cell."]}, "run_times": {"this_calculation": ["r²SCAN DFPT permittivity and Born charges with their ground state (36 atoms, 18 k-points, further k-points of its own for the field's response): 82 s on 16 vCPUs (AMD EPYC).", "r²SCAN-based global hybrid single point with band energies (36 atoms, 2×2×2 k-mesh, bands at 2 k-points): 2.8 min on 32 vCPUs (Intel Xeon).", "r²SCAN+SOC single point with band energies (36 atoms, 2×2×2 k-mesh, with a search for the band edges over many further k-points): 37 s on 16 vCPUs (AMD EPYC).", "r²SCAN-based global hybrid+SOC single point with band energies (36 atoms, 2×2×2 k-mesh, bands at 1 k-point): 29 min on 32 vCPUs (AMD EPYC).", "Together these used 18 vCPU-hours."]}}